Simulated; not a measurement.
{"formula": "Ba2ZrS4", "space_group": "I4/mmm", "property": "Bader charges", "method": {"name": "r²SCAN+rVV10, with Bader's analysis of the density", "program": "our DFT code", "known_error": "In our tests on over 100 crystals, our DFT code's and VASP's mean charges of an element differed by 0.01 e in the median, and by about 0.3 e at most, in perchlorates, where our DFT code's match a calculation with all the electrons."}, "notes": ["Sites are numbered by element in the order of the structure's list, and are given only where an element's atoms differ by 0.05 e or more.", "A Bader charge is not an oxidation state: in a salt it's usually smaller, and in an alloy it also counts how the atoms share the space.", "Our own script averages the atoms' charges, and gives any maximum of the density on a bond between two like atoms of a non-metal or metalloid to those atoms."], "caution": "The crystal's structure or ground state is in some doubt; see the notes after the results.", "structure": {"cell": {"a": 4.96, "c": 15.76}, "sites": [["Ba", "4e", 0, 0, 0.3582], ["Zr", "2a", 0, 0, 0], ["S", "4c", 0, 0.5, 0], ["S", "4e", 0, 0, 0.1636]], "relaxed_in": "r²SCAN+rVV10", "starting_structure": "a calculated one from the Materials Project"}, "values": {"mean_charges_e": {"Ba": 1.53, "Zr": 2.2, "S": -1.31}, "charges_of_unlike_sites_e": {"S1": -1.28, "S2": -1.35}, "mean_basin_volumes_Å3": {"Ba": 27.8, "Zr": 11.8, "S": 31.6}}, "ground_state": {"method": "r²SCAN+rVV10", "program": "our DFT code", "energy_above_hull_meV_per_atom": 0, "magnetic_order": "none"}, "notes_on_the_results": {"notes": ["The remaining notes are on the crystal's structure and ground state.", "At its size, the gap in r²SCAN+rVV10 is typically 20 to 40% too narrow, by our tests, and can be under half the real one."]}, "run_times": {"this_property": ["Our DFT code, r²SCAN+rVV10 single point with Bader charges (7 atoms, 243 k-points): 12 s on 4 vCPUs (AMD EPYC)."]}}